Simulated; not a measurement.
{"step": "cyclo[CH2CH2CH2CHCHCH]* → chd* + H*", "abbreviations": {"chd": "1,3-cyclohexadiene, C6H8"}, "face": "tetragonal MoSi₂(110)", "about": "Part of a network of reactions for the thermal atomic layer deposition of MoSi2 on itself. The slab was cut from the crystal at rev-vdW-DF2's lattice (a = 3.215, c = 7.867 Å), and is 6.8 Å thick, with its lowest 50% of atoms held and Mo and Si outermost. In rev-vdW-DF2 its surface energy is 8% above that of the lowest face that was tried, (112), at chemical potentials midway between those of the film's equilibria with its two neighbouring solids. In rev-vdW-DF2's tests of this slab with Cl, CO and an adatom, a finer k-mesh than the energies' moved an energy of adsorption by up to 0.005 eV (0.2%), a wider cell (where the site was the same) by 0.007 eV (0.3%), and more held layers by 0.04 eV (2.1%), where the percentages are of those energies' mean size. The film is taken to be this form of the crystal, though it may grow in another, or be amorphous.", "method": "Plane-wave PAW DFT in our DFT code. rev-vdW-DF2 made the structures and vibrations, from starts that learned potentials proposed, and r²SCAN+rVV10, optB88-vdW and RPBE are single points on those structures. optB88-vdW is close kin to rev-vdW-DF2, so their agreement shows little, and RPBE has no dispersion, so it binds large fragments too weakly. A star marks what is adsorbed. Each fragment is alone in its cell on a clean face, where a film that grows is crowded and rough. Energies are electronic, with no zero-point energy unless they say so. The slab is Mo28Si56, with its lowest 42 atoms held, in a cell of 1.25 nm² by 25 Å, with a dipole correction. Its k-mesh is 2×2 shifted for structures and 3×3 for energies, which are extrapolated from a Gaussian smearing of 0.2 eV. Each energy had a search for lower electronic states. rev-vdW-DF2's also tested for a magnet, and the other methods have spin only where it found one. Wavenumbers are with the slab held still, so by the reduced mass the stretch of a bond to one of its atoms is too low, by up to about half where that atom is much the lighter. Reactants and products are each at their lowest found, and apart, from runs that aren't among those timed here. Atoms count as bonded within 1.22 times the sum of their covalent radii plus 0.1 Å, and hollows of different stacking aren't told apart.", "search": "The learned potential PET-MAD began 18 scans and 40 guesses with the bonds half made, and refined the lowest, which it also tried at 24 other places. Another learned potential climbed from 32 copies of the lowest tops. DFT tried 3 of the lowest paths, and a lower one may exist. Moves between sites and conformers are taken to be faster than the step. One calculator jumped between all these structures, which is the likely cause of any warning on its trajectory's energy.", "known_errors": ["Against 15 barriers of small molecules on Ru, Rh, Ir and NiAl, derived from measurements (three are those of functionals that match molecular beams, one of them RPBE), the mean absolute error was 0.41 eV (46% of the mean size) in rev-vdW-DF2, 0.50 (55%) in r²SCAN+rVV10, 0.35 (39%) in optB88-vdW and 0.16 (18%) in RPBE. On average rev-vdW-DF2 put the 7 from the gas 0.56 eV (77%) too low, the 5 splittings on the surface 0.29 eV (31%) too low and the 3 recombinations 0.28 eV (22%) too high. In rev-vdW-DF2, 29 differences between them of over 0.2 eV (0.87 on average) were 58% off, and 86% had the right sign. So rev-vdW-DF2 missed our pass mark (0.2 eV and 25%, with differences under 50% off and 85% right in sign). RPBE met it. Trends between faces are barely tested. No measured case had a halogen, a precursor or a large ligand, or was on Mo or a silicide.", "A random 162 steps were searched again on PET-MAD alone, about three times as hard and from another seed. In rev-vdW-DF2 its top was over 0.1 eV lower (about 14% of a typical barrier) in 24, and that much higher in 11. Only 10 of the lower ones were converged saddles that lead to the products, and those were at most 0.5 eV lower.", "As a test of the program alone, VASP made r²SCAN+rVV10 single points on the same structures for 1099 steps of smaller fragments without spin. Its barriers differed from our DFT code's by a mean 0.004 eV (0.6% of their mean size), and by at most 0.03."], "outcome": "The top is a saddle that was converged on DFT's forces, with a negative curvature along its mode. DFT relaxations from its two sides gave the structures before and after it. Those could stop at 0.05 eV/Å, so either may be a shelf and no true minimum.", "top_above_the_reactants_eV": {"rev-vdW-DF2": 0.42, "r²SCAN+rVV10": 0.42, "optB88-vdW": 0.47, "RPBE": 0.57, "range": "0.15 eV, 32% of their mean size (0.05 eV without RPBE)"}, "reaction_energy_eV": {"rev-vdW-DF2": -0.08, "r²SCAN+rVV10": -0.05, "optB88-vdW": -0.08, "RPBE": 0.09, "range": "0.17 eV, of values near zero (0.03 eV without RPBE)", "signs": "differ, but only by RPBE's"}, "rates": {"about": "By transition-state theory, at kT/h over the highest in free energy of the top and the two sides, with no tunnelling, diffusion or count of equivalent paths. Where two fragments meet, a constant is per site, and is to be multiplied by both coverages. The adsorbate's atoms vibrate harmonically on a rigid slab, with imaginary modes and those under 50 cm⁻¹ raised to that, which understates the entropy of what is loosely bound.", "°C": [200, 300, 400], "forward": {"rev-vdW-DF2_zero_point_change_to_the_top_eV": -0.1, "rev-vdW-DF2_prefactor_over_the_top_at_300_°C_per_s": "3.1e+12", "log10_rate_constant_per_s": {"rev-vdW-DF2": [9.1, 9.7, 10.2], "r²SCAN+rVV10": [9.1, 9.7, 10.2], "optB88-vdW": [8.6, 9.3, 9.8], "RPBE": [7.5, 8.4, 9.1], "range": [1.6, 1.3, 1.1], "range_without_RPBE": [0.5, 0.4, 0.4]}}, "backward": {"rev-vdW-DF2_zero_point_change_to_the_top_eV": 0.04, "rev-vdW-DF2_prefactor_over_the_top_at_300_°C_per_s": "2.4e+12", "log10_rate_constant_per_s": {"rev-vdW-DF2": [6.8, 7.7, 8.4], "r²SCAN+rVV10": [7.1, 8.0, 8.6], "optB88-vdW": [6.2, 7.2, 8.0], "RPBE": [7.0, 7.9, 8.5], "range": [0.9, 0.8, 0.6], "range_without_RPBE": [0.9, 0.8, 0.6]}}}, "in_rev-vdW-DF2": {"apart": {"cyclo[CH2CH2CH2CHCHCH]*": "C to 1 Mo and 1 Si (×2); C to 1 Mo; H to 1 Mo", "chd*": "C to 1 Mo (×2); C to 1 Si; C to 1 Mo and 1 Si; H to 1 Mo", "H*": "H to 1 Mo"}, "along_the_path": {"before": {"eV_against_the_top_on_the_structures_mesh": -0.2, "parting_C5–H6_Å": 1.2, "bonded": "C to 1 Si; C to 1 Mo (×2); H to 1 Mo (×2); C to 1 Mo and 1 Si"}, "top": {"eV_against_the_top_on_the_structures_mesh": 0.0, "parting_C5–H6_Å": 1.65, "bonded": "C to 1 Si (×2); C to 1 Mo (×2); H to 1 Mo (×2)"}, "after": {"eV_against_the_top_on_the_structures_mesh": -0.11, "parting_C5–H6_Å": 2.25, "bonded": "C to 1 Si; C to 1 Mo (×2); H to 1 Mo and 1 Si; C to 1 Mo and 1 Si; H to 1 Mo"}}, "at_the_top": {"bonds_to_the_slab_Å": {"C1–Si(s)": [1.93], "C3–Mo(s)": [2.37], "C5–Mo(s)": [2.47], "H6–Mo(s)": [1.76], "C14–Si(s)": [1.97], "H15–Mo(s)": [2.16]}, "own_bonds_Å": {"C1–C3": 1.49, "C3–C5": 1.42, "C5–C8": 1.53, "C8–C11": 1.54, "C1–C14": 1.52, "C11–C14": 1.54, "C14–H15": 1.14}, "bader_charge_e": -1.56, "bader_charges_e": {"C1": -0.55, "C3": -0.18, "C5": -0.1, "C8": 0.04, "C11": 0.05, "C14": -0.59}, "work_function_eV": {"clean": 4.45, "with_it": 3.89}, "d_band_centre_of_the_bonded_atoms_when_clean_eV": -0.11, "largest_move_of_a_slab_atom_Å": 0.25, "wavenumbers_cm-1": "696i 114 151 190 241 243 316 411 453 511 542 591 633 729 802 854 858 878 914 976 1011 1031 1047 1073 1118 1156 1182 1197 1241 1254 1305 1320 1337 1398 1425 1435 1754 2477 2869 2899 2906 2938 2949 2992 3007", "structure_Å": "C1 0.00 0.00 1.87; H2 0.53 -0.66 2.58; C3 0.27 1.45 2.09; H4 1.30 1.72 2.33; C5 -0.75 2.35 2.51; H6 -1.07 3.48 1.36; H7 -0.39 3.24 3.04; C8 -2.08 1.83 3.05; H9 -2.93 2.33 2.55; H10 -2.14 2.14 4.11; C11 -2.26 0.30 2.98; H12 -1.88 -0.16 3.91; H13 -3.33 0.05 2.91; C14 -1.48 -0.32 1.80; H15 -1.60 -1.45 1.91; Si(s) 0.57 -0.32 0.06; Mo(s) -0.42 2.48 0.07; Si(s) -2.17 0.36 0.09; Mo(s) -1.32 -2.25 -0.08"}}, "run_times": ["a search for a fragment's poses with the learned potential PET-MAD (99 atoms): 439 s on 16 vCPUs (Intel Xeon).", "a search for a step's saddles with the learned potential PET-MAD (99 atoms): 950 s on 16 vCPUs (AMD EPYC).", "rev-vdW-DF2 search for a saddle and its ends in our DFT code, with the learned potential PET-MAD choosing the steps (99 atoms): 895 s on 16 vCPUs (Intel Xeon).", "rev-vdW-DF2 relaxation of a slab in our DFT code (84 atoms): 23 s on 16 vCPUs (AMD EPYC).", "rev-vdW-DF2 single point on a slab in our DFT code, with a search for lower electronic states, 3 runs (84 to 99 atoms): 23 to 408 s each on 16 vCPUs (AMD EPYC, Intel Xeon).", "r²SCAN+rVV10 single point on a slab in our DFT code, with a search for lower electronic states, 2 runs (84 to 99 atoms): 89 to 213 s each on 16 vCPUs (AMD EPYC, Intel Xeon).", "optB88-vdW single point on a slab in our DFT code, with a search for lower electronic states, 2 runs (84 to 99 atoms): 34 to 36 s each on 16 vCPUs (AMD EPYC).", "RPBE single point on a slab in our DFT code, with a search for lower electronic states, 2 runs (84 to 99 atoms): 37 to 38 s each on 16 vCPUs (AMD EPYC).", "searches for saddles and their ends with a learned potential, and not DFT (99 atoms): 18 s on one shared H100.", "rev-vdW-DF2 force constants of an adsorbate by finite differences in our DFT code, 3 runs (99 atoms): 853 to 1,528 s each on 16 vCPUs (AMD EPYC, Intel Xeon)."]}